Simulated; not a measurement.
{"molecule": "Si2HCl5", "what": "The cross section and rate for the ionisation of pentachlorodisilane by electrons, with its polarisability, in the gas", "formula": "HCl5Si2", "smiles": "Cl[SiH](Cl)[Si](Cl)(Cl)Cl", "about": "Each species is calculated as one molecule in vacuum, in its lowest form found. Molecules are chosen to fill series, and some have never been made.", "series": ["The ions of disilanes, in the gas"], "method": {"structure": "The lowest form found of the neutral, a singlet, from starts that the learned potential OrbMol-v2 proposed. It was relaxed in ωB97X-D3(BJ), in PySCF.", "cross_section": "The binary-encounter-Bethe (BEB) model of Kim and Rudd (Phys. Rev. A 50, 3954), a formula with no fitted constant, on the binding and kinetic energies of Hartree–Fock orbitals from PySCF 2.15.1. Those are in def2-TZVP. The level with the largest share (95%) of the orbital that ωB97X-D3(BJ)'s ion lacks is moved to ωB97M-V's vertical ionisation energy, as is any that lies above that, and the others keep Hartree–Fock's energies, which are often too deep. The rates depend strongly on those levels, so they're rougher than the peak. It's the total over all the ions that a collision gives, but leaves out excitation followed by autoionisation. Orbitals of like energies are listed together. Atoms beyond Ne have that basis uncontracted, and SBKJC core potentials, after Huo and Kim (Chem. Phys. Lett. 319, 576). Ionisation from those cores is left out.", "on_G₀W₀'s_levels": "The same sum, on ωB97X-D3(BJ)'s orbitals in that basis, with their binding energies from PySCF's G₀W₀ (density-fitted, by analytic continuation), and with no level moved. Each estimates a band of the photoelectron spectrum, without spin–orbit coupling, though beyond about 20 eV a real band often breaks up into satellites. Levels that DFT puts deeper than 40 eV only keep DFT's energies, and are marked so. A level's make-up is Löwdin's, in the free atoms' orbitals.", "dipole_and_polarisability": "ωB97M-V without its VV10 term, in PySCF, with all electrons in x2c-TZVPPall and diffuse functions. The polarisability is the electronic part alone, from the dipole in small static fields."}, "checks_against_measurements": ["On 13 measured peak cross sections of main-group molecules (etchants, CO2 and halides of Si, Ga, Ge and Sn), BEB on Hartree–Fock's levels is off by a mean of 1.54 Å² (20.6%), and it misses the limits that were set beforehand (20% in values, 50% in their differences, and 85% of those with the right sign). Its mean signed error is -9.8%, and its largest is 3.71 Å². Its differences between related molecules are 38% off, and 10 of the 11 that are clearly not zero have the right sign. On those 13, BEB on G₀W₀'s levels is off by 22.7%, and misses the limits too. On 7 more (alcohols, oxides of nitrogen and C2H2), which are too few to judge, the two are off by 12.5% and 20.6%, or 16.1% and 19.5% with a rough value for SiMe4.", "The rates, and the cross sections away from the peak, aren't checked.", "On 240 measured photoelectron bands up to 20 eV, of 50 small closed-shell molecules with no metal (matched in order), G₀W₀ is off by a mean of 0.24 eV (1.6%) and at most 1.0 eV, which passes the limit of 3% that was set beforehand. On 58 measured first bands of closed shells, many with heavy atoms, G₀W₀ is off by a mean of 0.15 eV (1.3%) and at most 0.5 eV, which passes the limit of 3% that was set beforehand. Radicals' aren't checked.", "On 16 measured polarisabilities (of hydrides, halides, three metallocenes and OsO4), ωB97M-V is off by a mean of 0.31 Å³ (3.6%), which passes the limit of 6% that was set beforehand, as do its trends. Its mean signed error is -2.2%, and its largest is 0.93 Å³. Its differences between related molecules are 11% off, and 23 of the 23 that are clearly not zero have the right sign."], "vertical_ionisation_energy_eV": {"ωB97M-V": 10.47, "PBE0-D3(BJ)": 10.21, "r²SCAN-D4": 9.98, "B2GP-PLYP-D3(BJ)": 10.44, "CCSD(T)": 10.61}, "Hartree–Fock_orbitals_[binding_eV,kinetic_eV,electrons]": [[11.4, 22.3, 2, "moved to the ionisation energy"], [12.9, 24.9, 4], [13.2, 23.7, 6], [13.5, 23.1, 2], [13.9, 22.5, 6], [15.4, 22.8, 2], [15.6, 18.4, 4], [16.0, 20.6, 4], [18.8, 17.2, 2], [20.7, 13.0, 2], [30.3, 14.9, 6], [31.2, 12.7, 4]], "BEB_cross_section_Å²": {"12 eV": 0.224, "15 eV": 1.75, "20 eV": 6.65, "30 eV": 13.6, "50 eV": 19.1, "70 eV": 20.0, "100 eV": 19.3, "200 eV": 14.9, "500 eV": 8.5, "1000 eV": 5.09}, "its_peak": {"eV": 70, "Å²": 20.1}, "BEB_rate_coefficient_for_Maxwellian_electrons_m³_per_s": {"kT = 2 eV": {"value": 2.6e-16, "with_the_methods'_highest_and_lowest_ionisation_energies": [2.5e-16, 3e-16]}, "kT = 3 eV": {"value": 2.8e-15, "with_the_methods'_highest_and_lowest_ionisation_energies": [2.7e-15, 3e-15]}, "kT = 5 eV": {"value": 2.2e-14, "with_the_methods'_highest_and_lowest_ionisation_energies": [2.2e-14, 2.3e-14]}, "kT = 10 eV": {"value": 1.3e-13, "with_the_methods'_highest_and_lowest_ionisation_energies": [1.3e-13, 1.3e-13]}}, "on_G₀W₀'s_levels": {"G₀W₀_levels_[binding_eV,kinetic_eV,electrons,make-up]": [[10.8, 22.7, 2, "62% Cl 3p, 20% Si 3p"], [12.1, 25.2, 4, "100% Cl 3p"], [12.4, 23.9, 6, "93% Cl 3p"], [12.7, 23.3, 2, "98% Cl 3p"], [13.1, 22.6, 6, "96% Cl 3p"], [14.5, 22.8, 2, "83% Cl 3p"], [14.6, 18.3, 4, "58% Cl 3p, 30% Si 3p"], [15.0, 20.4, 4, "73% Cl 3p"], [17.5, 17.2, 2, "51% Cl 3p, 22% Si 3s"], [18.9, 13.1, 2, "37% Si 3s, 28% Cl 3p"], [25.6, 15.0, 6, "85% Cl 3s"], [26.4, 12.6, 4, "76% Cl 3s"]], "BEB_cross_section_Å²": {"12 eV": 0.161, "15 eV": 2.57, "20 eV": 8.3, "30 eV": 16.0, "50 eV": 21.7, "70 eV": 22.6, "100 eV": 21.5, "200 eV": 16.4, "500 eV": 9.27, "1000 eV": 5.53}, "its_peak": {"eV": 68, "Å²": 22.6}, "BEB_rate_coefficient_for_Maxwellian_electrons_m³_per_s": {"kT = 2 eV": 3.4e-16, "kT = 3 eV": 3.6e-15, "kT = 5 eV": 2.8e-14, "kT = 10 eV": 1.6e-13}, "agreement": "Its first level, at 10.79 eV, is 3% above ωB97M-V's vertical ionisation energy. Its peak is 13% above that on Hartree–Fock's levels, and its rate at kT = 3 eV is 30% above theirs."}, "in_ωB97M-V": {"dipole_moment_D": 0.84, "mean_polarisability_Å³": 17.7}, "atoms_in_ωB97X-D3(BJ)_Å": "Cl 0.000 0.000 0.000; Si 0.362 -0.088 -2.004; Cl -0.602 1.429 -2.964; Si 2.633 0.226 -2.315; Cl 3.174 2.030 -1.562; Cl 3.066 0.163 -4.300; Cl 3.663 -1.243 -1.361; H -0.126 -1.377 -2.526", "run_times": ["ωB97X-D3(BJ) relaxations of a neutral species, with its vibrations, and its single points in four functionals and with spin–orbit coupling, and its ions at that structure, its Hartree–Fock orbitals and its dipole in small fields, in PySCF (8 atoms): 656 s on 8 vCPUs (AMD EPYC).", "ωB97X-D3(BJ) single points of a neutral and its cation, with the neutral's Hartree–Fock orbitals and G0W0 levels, in PySCF (8 atoms): 106 s on 8 vCPUs (Intel Xeon)."]}